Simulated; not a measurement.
{"formula": "V6Cr5Mn", "space_group": "Immm", "property": "electric field gradients and quadrupole couplings", "method": {"name": "r²SCAN", "program": "dft", "known_error": "In our tests on 74 crystals, none a known magnet or with a U, 83 quadrupole couplings lay typically 10% from the measured ones, but small ones can be far off, and in four salts with nearly degenerate d orbitals Fe's Mössbauer splittings were mostly 1.6 to 3 times too large."}, "notes": ["The gradients are those of the magnetic state, whose order, uneven filling of the orbitals or slight distortion can give a site a gradient or an asymmetry that the structure's symmetry forbids.", "The remaining notes are on the crystal's structure and ground state.", "r²SCAN puts the magnetic metals Cr, Fe and Co too low in energy beside many of their compounds, so one that has been made can seem unstable, most of all where that element is among its competing phases.", "r²SCAN can give a metal moments that are too large, or that the real one lacks, and can choose the wrong order."], "caution": "Some of these results are doubtful; see the notes after them.", "structure": {"cell": {"a": 4.161, "b": 5.88, "c": 12.47}, "sites": [["V", "4g", 0, 0.2497, 0], ["V", "8l", 0, 0.2503, 0.3331], ["Cr", "2b", 0, 0.5, 0.5], ["Cr", "4i", 0, 0, 0.1666], ["Cr", "4j", 0.5, 0, 0.334], ["Mn", "2c", 0.5, 0.5, 0]], "relaxed_in": "r²SCAN", "starting_structure": "a calculated one from the Alexandria database"}, "values": {"sites": null}, "ground_state": {"method": "r²SCAN", "program": "dft", "energy_above_hull_meV_per_atom": 17, "magnetic_order": "ferrimagnetic"}, "notes_on_the_results": {"notes": ["The gradients are for atoms at rest. Vzz is the tensor's principal value of largest size, in 10²¹ V/m², and η its asymmetry. C_Q is the size of eQVzz/h, for ⁵¹V, which has spin 7/2 and Q = −52 mb (Stone, IAEA, INDC(NDS)-0833, 2021). A site's number counts its element's sites in the structure's order. None is given as a value, since a gradient at V didn't settle.", "The gradient at V1 didn't settle, since its Vzz of about −0.08 changes by 0.07 on a coarser mesh of k-points.", "The gradient at V2 didn't settle, since its Vzz of about −0.09 changes by 0.06 on a coarser mesh of k-points.", "Vzz at other sites: Cr1 +1.35, Cr2 −0.05, Cr3 −0.70, Mn +0.18. Vzz at Cr2 and Mn is unsure, since it changes much with the k-points.", "At another element's site that isn't called unsure, a coarser mesh of k-points may change the gradient by up to a quarter, or by 0.04 × 10²¹ V/m² where it is small."]}, "run_times": {"this_property": ["r²SCAN single point with electric field gradients, 2 runs (12 atoms, spin-polarised): 43 s (560 k-points) and 76 s (1,125 k-points) on 16 vCPUs (AMD EPYC)."]}}